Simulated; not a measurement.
{"formula": "Cs2SrH4", "space_group": "I4/mmm", "property": "orbital make-up of the electronic states", "method": {"name": "r²SCAN+rVV10, with Löwdin's projections of the states", "program": "our DFT code", "known_error": "In our tests on 61 crystals, our DFT code and VASP agreed within 0.05 eV on a centre and 1 point on a share nine times in ten, but another choice of orbitals often changes a share by 10 to 60% of itself, and typically moves a centre by 0.1 eV, or by 0.3 for an early metal's d and 0.7 for a metal's p."}, "notes": ["Our DFT code projects the states on free atoms' orbitals, made orthogonal by Löwdin's method, and our own script averages over energy, so counts and shares are approximate.", "A shell's centre is the mean energy of the middle 80% of its filled states, over all its element's atoms, and its marks are the means around their 10% and 90% points. Its count includes its share of the bonds, so a formally empty shell has one too.", "Energies are from the valence-band top, and states are counted down to −12 eV, or −17 for Cs 5p. A shell may have gaps between its marks, so its centre is a mean and needn't be a level. Weight in a distant band can pull a mark far out, and the centre too.", "The shares of the highest filled and the lowest empty state are means over any states that are degenerate with them. Those within 0.3 eV can differ, since a flatter band nearby can outweigh that state.", "The empty d shell of Sr is projected on for the shares, and not for the counts.", "The empty d shell of Cs isn't projected on, so the other atoms' shares take in part of that weight.", "The d shell of Sr is wide enough to take in part of the neighbours' states, so its weight in the filled states can be too high.", "These states are calculated without spin–orbit coupling, which would split Cs 5p.", "The remaining notes are on the crystal's structure and ground state.", "The gap in r²SCAN+rVV10 is typically 20 to 30% too narrow, by our tests."], "caution": "Some of these results are doubtful; see the notes after them.", "values": {"filled_shells": {"Cs 5p": {"electrons_per_atom": 6.0, "centre_eV": -7.99, "lower_mark_eV": -8.2, "upper_mark_eV": -7.8}, "H 1s": {"electrons_per_atom": 1.6, "centre_eV": -0.75, "lower_mark_eV": -1.6, "upper_mark_eV": -0.2}}, "shares_within_0.3_eV_of_the_valence_band_top_percent": {"H 1s": 87, "Sr 4d": 1, "the rest": 12}, "shares_within_0.3_eV_of_the_conduction_band_bottom_percent": {"Sr 4d": 54, "H 1s": 2, "the rest": 44}, "shares_of_the_highest_filled_state_percent": {"H 1s": 93, "the rest": 7}, "shares_of_the_lowest_empty_state_percent": {"Sr 4d": 54, "H 1s": 1, "the rest": 45}}, "structure": {"cell": {"a": 4.78, "c": 15.642}, "sites": [["Cs", "4e", 0, 0, 0.352], ["Sr", "2a", 0, 0, 0], ["H", "4c", 0, 0.5, 0], ["H", "4e", 0, 0, 0.1577]], "relaxed_in": "r²SCAN+rVV10", "starting_structure": "a calculated one, made by putting other elements into a structure from the Materials Project or the Crystallography Open Database and relaxing it with the learned potential PET-OMat"}, "ground_state": {"method": "r²SCAN+rVV10", "program": "our DFT code", "energy_above_hull_meV_per_atom": 23, "magnetic_order": "none"}, "notes_on_the_results": {"notes": ["The highest energy at which Cs 5p holds most of the states is −7.73 eV, and the next band begins 5.25 eV above that.", "The rest of the states lies in shells that aren't named, such as most elements' outer s, or in no orbital, as between the atoms. At the conduction-band bottom it is so large that the named shells are a poor description. Most metals' empty p shells aren't projected on, so their neighbours' counts and shares take in part of that weight."]}, "run_times": {"this_property": ["Our DFT code, r²SCAN+rVV10 single point with density of states, 2 runs (7 atoms, 6×6×6 k-mesh, 12×12×12 k-mesh for the density of states): 16 to 18 s each on 16 vCPUs (Intel Xeon).", "Of these, the runs added for the analysis of the shells (methods run: r²SCAN+rVV10) used 4.8 vCPU-minutes.", "Of these, the runs added for the analysis of the band edges (methods run: r²SCAN+rVV10) used 4.3 vCPU-minutes.", "A calculation may also rest on runs that weren't added for it."]}}